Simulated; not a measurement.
{"material": "amorphous Hf₀.₆Nb₀.₄O₁.₆N₀.₄ on GaN", "family": "amorphous insulators on GaN and silicon carbide", "design": {"channel": "GaN", "host": "Hf", "guest": "Nb", "share": 0.4, "nitrogen": 0.2}, "what": "one periodic stack of amorphous Hf₀.₆Nb₀.₄O₁.₆N₀.₄ and GaN(0001), with two interfaces", "formula": "Ga120Hf21Nb14H18N136O62", "method": "Quenched from the melt with the learned potential PET-MAD, and partly relaxed in r²SCAN with the channel's inner planes held. The barriers use this stack's line-up, HSE06 edges for the channel, and dielectric-dependent PBE0 edges for the vibrating glass. The channel is two mirrored halves, whose backs are capped with hydrogen and face each other across a gap.", "check_against_measurements": {"summary": "Barriers for holes were compared with 18 photoemission values from three groups, mostly of simple oxides on GaN. A change of insulator within one group's values was 0.63 eV off, against 1.03 eV for predicting no change, but among the metal oxides alone it was hardly better than predicting no change. Barriers for electrons failed the same check (1.6 eV off, no better than no change), and oxynitrides, the interface's own dipole and the other properties are unchecked.", "properties": {"barrier for holes": {"bar": "missed, with an error in a change of 0.63 eV, where 0.5 was allowed and predicting no change gives 1.03", "least_change_taken_as_resolved": "0.65 eV"}}, "failed": {"barrier for electrons": "an error in a change of 1.63 eV, against a bar of 0.50 and 1.60 for predicting no change"}}, "known_limit": "Against 12 measured cases on GaN and SiC, ten of this method's conduction edges were within about 0.8 eV, as often high as low. MgO's was about 3 eV too low, and that of an oxide of Al and Ti 1.5 eV too high. So a change in the barrier for electrons between insulators was no better than predicting none.", "caveats": ["By our own rule, a cell is partly crystallised if its cations' strongest Bragg peak is over half a perfect crystal's. Glassy ones have 0.15 to 0.4 of it, and some lie between.", "The hybrid's gaps of these glasses can miss those of real films by about 2 eV either way. Silica's is 9.9 eV against a measured 8.9 (Afanas'ev and Stesmans, 2000), and MgO's barriers on GaN are 2.3 eV for holes and 0.1 for electrons, against a measured 1.2 and 2.8 (Supardan and colleagues, 2019)."], "against_photoemission": "This very pair wasn't compared. In the check's HfO₂ on GaN, the barrier for holes is 0.31 eV above the median of 2 series of measurements (whose values span 1.3 eV). Nitrogen moves the valence edge, and this design may miss by another amount.", "quench_ps": 13.8, "partly_crystallised": false, "strongest_bragg_peak_of_the_cations": 0.318, "barriers_ev": {"electrons": 0.637, "holes": 0.096}, "r2scan_gap_at_one_k_point_ev": 2.058, "largest_force_left_ev_angstrom": 0.221, "structure_from_learned_potential": {"lattice_angstrom": [[9.567, 5.524, 0.0], [-9.567, 5.524, 0.0], [0.0, 0.0, 44.589]], "sites_fractional": [["Ga", 0.996, 0.4999, 0.6289], ["Ga", 0.1638, 0.834, 0.6309], ["Ga", 0.9955, 0.9985, 0.6283], ["Ga", 0.1641, 0.335, 0.6288], ["Ga", 0.3306, 0.6708, 0.6289], ["Ga", 0.3263, 0.1651, 0.6299], ["Ga", 0.4976, 0.5022, 0.6228], ["Ga", 0.6628, 0.8398, 0.6291], ["Ga", 0.4941, 0.0025, 0.6296], ["Ga", 0.667, 0.3388, 0.6305], ["Ga", 0.8269, 0.6689, 0.6322], ["Ga", 0.8358, 0.1666, 0.6279], ["N", 0.1626, 0.6674, 0.6151], ["N", 0.3293, 0.0012, 0.6144], ["N", 0.1624, 0.1674, 0.6148], ["N", 0.3315, 0.5027, 0.6145], ["N", 0.4954, 0.8364, 0.6148], ["N", 0.4976, 0.3336, 0.6161], ["N", 0.6627, 0.6709, 0.6147], ["N", 0.8309, 0.0001, 0.6134], ["N", 0.6656, 0.1697, 0.6165], ["N", 0.8308, 0.5051, 0.6157], ["N", 0.9951, 0.8309, 0.6159], ["N", 0.9988, 0.3356, 0.6136], ["Ga", 0.1658, 0.6671, 0.5713], ["Ga", 0.3325, 0.9994, 0.5712], ["Ga", 0.166, 0.1665, 0.5711], ["Ga", 0.3317, 0.5004, 0.5702], ["Ga", 0.4995, 0.8339, 0.5711], ["Ga", 0.4997, 0.3316, 0.5708], ["Ga", 0.6683, 0.6689, 0.5705], ["Ga", 0.8334, 0.0002, 0.5704], ["Ga", 0.6665, 0.1668, 0.5717], ["Ga", 0.8334, 0.5012, 0.5716], ["Ga", 0.9997, 0.8326, 0.5718], ["Ga", 0.9998, 0.3338, 0.5705], ["N", 0.0, 0.5, 0.5566], ["N", 0.1667, 0.8333, 0.5566], ["N", 0.0, 0.0, 0.5566], ["N", 0.1667, 0.3333, 0.5566], ["N", 0.3333, 0.6667, 0.5566], ["N", 0.3333, 0.1667, 0.5566], ["N", 0.5, 0.5, 0.5566], ["N", 0.6667, 0.8333, 0.5566], ["N", 0.5, 0.0, 0.5566], ["N", 0.6667, 0.3333, 0.5566], ["N", 0.8333, 0.6667, 0.5566], ["N", 0.8333, 0.1667, 0.5566], ["Ga", 0.0, 0.5, 0.5128], ["Ga", 0.1667, 0.8333, 0.5128], ["Ga", 0.0, 0.0, 0.5128], ["Ga", 0.1667, 0.3333, 0.5128], ["Ga", 0.3333, 0.6667, 0.5128], ["Ga", 0.3333, 0.1667, 0.5128], ["Ga", 0.5, 0.5, 0.5128], ["Ga", 0.6667, 0.8333, 0.5128], ["Ga", 0.5, 0.0, 0.5128], ["Ga", 0.6667, 0.3333, 0.5128], ["Ga", 0.8333, 0.6667, 0.5128], ["Ga", 0.8333, 0.1667, 0.5128], ["N", 0.1667, 0.6667, 0.4984], ["N", 0.3333, 1.0, 0.4984], ["N", 0.1667, 0.1667, 0.4984], ["N", 0.3333, 0.5, 0.4984], ["N", 0.5, 0.8333, 0.4984], ["N", 0.5, 0.3333, 0.4984], ["N", 0.6667, 0.6667, 0.4984], ["N", 0.8333, 1.0, 0.4984], ["N", 0.6667, 0.1667, 0.4984], ["N", 0.8333, 0.5, 0.4984], ["N", 0.0, 0.8333, 0.4984], ["N", 1.0, 0.3333, 0.4984], ["Ga", 0.1667, 0.6667, 0.4545], ["Ga", 0.3333, 1.0, 0.4545], ["Ga", 0.1667, 0.1667, 0.4545], ["Ga", 0.3333, 0.5, 0.4545], ["Ga", 0.5, 0.8333, 0.4545], ["Ga", 0.5, 0.3333, 0.4545], ["Ga", 0.6667, 0.6667, 0.4545], ["Ga", 0.8333, 1.0, 0.4545], ["Ga", 0.6667, 0.1667, 0.4545], ["Ga", 0.8333, 0.5, 0.4545], ["Ga", 0.0, 0.8333, 0.4545], ["Ga", 1.0, 0.3333, 0.4545], ["N", 0.0, 0.5, 0.4402], ["N", 0.1667, 0.8333, 0.4402], ["N", 0.0, 0.0, 0.4402], ["N", 0.1667, 0.3333, 0.4402], ["N", 0.3333, 0.6667, 0.4402], ["N", 0.3333, 0.1667, 0.4402], ["N", 0.5, 0.5, 0.4402], ["N", 0.6667, 0.8333, 0.4402], ["N", 0.5, 0.0, 0.4402], ["N", 0.6667, 0.3333, 0.4402], ["N", 0.8333, 0.6667, 0.4402], ["N", 0.8333, 0.1667, 0.4402], ["Ga", 0.0, 0.5, 0.3963], ["Ga", 0.1667, 0.8333, 0.3963], ["Ga", 0.0, 0.0, 0.3963], ["Ga", 0.1667, 0.3333, 0.3963], ["Ga", 0.3333, 0.6667, 0.3963], ["Ga", 0.3333, 0.1667, 0.3963], ["Ga", 0.5, 0.5, 0.3963], ["Ga", 0.6667, 0.8333, 0.3963], ["Ga", 0.5, 0.0, 0.3963], ["Ga", 0.6667, 0.3333, 0.3963], ["Ga", 0.8333, 0.6667, 0.3963], ["Ga", 0.8333, 0.1667, 0.3963], ["N", 0.1667, 0.6667, 0.3819], ["N", 0.3333, 1.0, 0.3819], ["N", 0.1667, 0.1667, 0.3819], ["N", 0.3333, 0.5, 0.3819], ["N", 0.5, 0.8333, 0.3819], ["N", 0.5, 0.3333, 0.3819], ["N", 0.6667, 0.6667, 0.3819], ["N", 0.8333, 1.0, 0.3819], ["N", 0.6667, 0.1667, 0.3819], ["N", 0.8333, 0.5, 0.3819], ["N", 0.0, 0.8333, 0.3819], ["N", 1.0, 0.3333, 0.3819], ["H", 0.3333, 1.0, 0.359], ["H", 0.1667, 0.1667, 0.359], ["H", 0.3333, 0.5, 0.359], ["H", 0.5, 0.8333, 0.359], ["H", 0.6667, 0.6667, 0.359], ["H", 0.6667, 0.1667, 0.359], ["H", 0.8333, 0.5, 0.359], ["H", 0.0, 0.8333, 0.359], ["H", 1.0, 0.3333, 0.359], ["Ga", 0.9988, 0.4999, 0.0003], ["Ga", 0.1677, 0.8381, 0.0009], ["Ga", 0.9979, 0.9985, 0.0022], ["Ga", 0.1656, 0.3304, 0.9986], ["Ga", 0.3336, 0.6664, 0.0008], ["Ga", 0.3332, 0.1696, 0.0002], ["Ga", 0.5027, 0.4998, 0.996], ["Ga", 0.6656, 0.8343, 0.0022], ["Ga", 0.5009, 0.003, 0.9996], ["Ga", 0.6661, 0.3323, 0.0027], ["Ga", 0.8326, 0.6689, 0.0017], ["Ga", 0.8341, 0.165, 0.0027], ["N", 0.1665, 0.6687, 0.0134], ["N", 0.335, 0.0034, 0.0143], ["N", 0.1658, 0.1659, 0.0146], ["N", 0.3338, 0.4968, 0.013], ["N", 0.4976, 0.8361, 0.0148], ["N", 0.4992, 0.3359, 0.0142], ["N", 0.6634, 0.6643, 0.0145], ["N", 0.8321, 0.9983, 0.016], ["N", 0.667, 0.165, 0.0157], ["N", 0.8344, 0.5022, 0.0148], ["N", 0.0002, 0.833, 0.0155], ["N", 0.0024, 0.3348, 0.0142], ["Ga", 0.1669, 0.6671, 0.058], ["Ga", 0.3341, 0.0009, 0.0581], ["Ga", 0.167, 0.1671, 0.0583], ["Ga", 0.334, 0.4989, 0.0573], ["Ga", 0.4995, 0.8342, 0.0584], ["Ga", 0.4995, 0.3344, 0.058], ["Ga", 0.6653, 0.6652, 0.0582], ["Ga", 0.8331, 0.9995, 0.0592], ["Ga", 0.6662, 0.1658, 0.0589], ["Ga", 0.834, 0.5005, 0.0586], ["Ga", 0.0002, 0.8332, 0.0589], ["Ga", 0.0012, 0.3339, 0.0582], ["N", 0.0, 0.5, 0.0726], ["N", 0.1667, 0.8333, 0.0726], ["N", 0.0, 0.0, 0.0726], ["N", 0.1667, 0.3333, 0.0726], ["N", 0.3333, 0.6667, 0.0726], ["N", 0.3333, 0.1667, 0.0726], ["N", 0.5, 0.5, 0.0726], ["N", 0.6667, 0.8333, 0.0726], ["N", 0.5, 0.0, 0.0726], ["N", 0.6667, 0.3333, 0.0726], ["N", 0.8333, 0.6667, 0.0726], ["N", 0.8333, 0.1667, 0.0726], ["Ga", 0.0, 0.5, 0.1165], ["Ga", 0.1667, 0.8333, 0.1165], ["Ga", 0.0, 0.0, 0.1165], ["Ga", 0.1667, 0.3333, 0.1165], ["Ga", 0.3333, 0.6667, 0.1165], ["Ga", 0.3333, 0.1667, 0.1165], ["Ga", 0.5, 0.5, 0.1165], ["Ga", 0.6667, 0.8333, 0.1165], ["Ga", 0.5, 0.0, 0.1165], ["Ga", 0.6667, 0.3333, 0.1165], ["Ga", 0.8333, 0.6667, 0.1165], ["Ga", 0.8333, 0.1667, 0.1165], ["N", 0.1667, 0.6667, 0.1309], ["N", 0.3333, 1.0, 0.1309], ["N", 0.1667, 0.1667, 0.1309], ["N", 0.3333, 0.5, 0.1309], ["N", 0.5, 0.8333, 0.1309], ["N", 0.5, 0.3333, 0.1309], ["N", 0.6667, 0.6667, 0.1309], ["N", 0.8333, 1.0, 0.1309], ["N", 0.6667, 0.1667, 0.1309], ["N", 0.8333, 0.5, 0.1309], ["N", 0.0, 0.8333, 0.1309], ["N", 1.0, 0.3333, 0.1309], ["Ga", 0.1667, 0.6667, 0.1747], ["Ga", 0.3333, 1.0, 0.1747], ["Ga", 0.1667, 0.1667, 0.1747], ["Ga", 0.3333, 0.5, 0.1747], ["Ga", 0.5, 0.8333, 0.1747], ["Ga", 0.5, 0.3333, 0.1747], ["Ga", 0.6667, 0.6667, 0.1747], ["Ga", 0.8333, 1.0, 0.1747], ["Ga", 0.6667, 0.1667, 0.1747], ["Ga", 0.8333, 0.5, 0.1747], ["Ga", 0.0, 0.8333, 0.1747], ["Ga", 1.0, 0.3333, 0.1747], ["N", 0.0, 0.5, 0.1891], ["N", 0.1667, 0.8333, 0.1891], ["N", 0.0, 0.0, 0.1891], ["N", 0.1667, 0.3333, 0.1891], ["N", 0.3333, 0.6667, 0.1891], ["N", 0.3333, 0.1667, 0.1891], ["N", 0.5, 0.5, 0.1891], ["N", 0.6667, 0.8333, 0.1891], ["N", 0.5, 0.0, 0.1891], ["N", 0.6667, 0.3333, 0.1891], ["N", 0.8333, 0.6667, 0.1891], ["N", 0.8333, 0.1667, 0.1891], ["Ga", 0.0, 0.5, 0.233], ["Ga", 0.1667, 0.8333, 0.233], ["Ga", 0.0, 0.0, 0.233], ["Ga", 0.1667, 0.3333, 0.233], ["Ga", 0.3333, 0.6667, 0.233], ["Ga", 0.3333, 0.1667, 0.233], ["Ga", 0.5, 0.5, 0.233], ["Ga", 0.6667, 0.8333, 0.233], ["Ga", 0.5, 0.0, 0.233], ["Ga", 0.6667, 0.3333, 0.233], ["Ga", 0.8333, 0.6667, 0.233], ["Ga", 0.8333, 0.1667, 0.233], ["N", 0.1667, 0.6667, 0.2473], ["N", 0.3333, 1.0, 0.2473], ["N", 0.1667, 0.1667, 0.2473], ["N", 0.3333, 0.5, 0.2473], ["N", 0.5, 0.8333, 0.2473], ["N", 0.5, 0.3333, 0.2473], ["N", 0.6667, 0.6667, 0.2473], ["N", 0.8333, 1.0, 0.2473], ["N", 0.6667, 0.1667, 0.2473], ["N", 0.8333, 0.5, 0.2473], ["N", 0.0, 0.8333, 0.2473], ["N", 1.0, 0.3333, 0.2473], ["H", 0.3333, 1.0, 0.2702], ["H", 0.1667, 0.1667, 0.2702], ["H", 0.3333, 0.5, 0.2702], ["H", 0.5, 0.8333, 0.2702], ["H", 0.6667, 0.6667, 0.2702], ["H", 0.6667, 0.1667, 0.2702], ["H", 0.8333, 0.5, 0.2702], ["H", 0.0, 0.8333, 0.2702], ["H", 1.0, 0.3333, 0.2702], ["O", 0.8319, 0.1534, 0.9613], ["Hf", 0.986, 0.9022, 0.7547], ["Nb", 0.1959, 0.7595, 0.7395], ["O", 0.4952, 0.8025, 0.9035], ["Nb", 0.3824, 0.3143, 0.7317], ["O", 0.3131, 0.6544, 0.6704], ["Hf", 0.9679, 0.1294, 0.9307], ["N", 0.4399, 0.1829, 0.7337], ["O", 0.8623, 0.175, 0.6693], ["O", 0.1385, 0.6, 0.8962], ["N", 0.6853, 0.0248, 0.8492], ["O", 0.177, 0.8454, 0.6717], ["O", 0.6761, 0.3271, 0.9624], ["Hf", 0.3112, 0.005, 0.6951], ["Nb", 0.9678, 0.4779, 0.9181], ["O", 0.2817, 0.8049, 0.8592], ["N", 0.782, 0.673, 0.6736], ["N", 0.9366, 0.6731, 0.9097], ["Hf", 0.7115, 0.5571, 0.925], ["N", 0.2142, 0.7066, 0.7803], ["O", 0.0268, 0.3025, 0.8332], ["Nb", 0.3376, 0.6482, 0.7997], ["N", 0.6318, 0.7983, 0.7266], ["Hf", 0.3604, 0.0561, 0.9306], ["N", 0.7877, 0.3315, 0.8507], ["N", 0.1673, 0.3496, 0.6711], ["O", 0.6187, 0.322, 0.7923], ["O", 0.9711, 0.9917, 0.6701], ["O", 0.801, 0.8181, 0.7839], ["Nb", 0.5052, 0.6823, 0.9373], ["O", 0.7624, 0.5762, 0.8225], ["O", 0.3532, 0.6596, 0.96], ["Hf", 0.2119, 0.8507, 0.814], ["O", 0.239, 0.5067, 0.7298], ["N", 0.0991, 0.9021, 0.8474], ["O", 0.9883, 0.3217, 0.717], ["O", 0.4836, 0.4193, 0.6962], ["O", 0.9206, 0.995, 0.7243], ["O", 0.2709, 0.5713, 0.8365], ["Hf", 0.3315, 0.6562, 0.8769], ["O", 0.6798, 0.7133, 0.9097], ["N", 0.154, 0.9021, 0.7337], ["Hf", 0.0275, 0.1686, 0.6957], ["O", 0.3352, 0.1842, 0.958], ["O", 0.5453, 0.1347, 0.905], ["O", 0.9337, 0.4531, 0.7832], ["O", 0.1914, 0.922, 0.9055], ["O", 0.9982, 0.4964, 0.9586], ["O", 0.0602, 0.5839, 0.7257], ["Hf", 0.8861, 0.1953, 0.863], ["O", 0.3494, 0.5199, 0.9072], ["Nb", 0.6139, 0.5779, 0.8474], ["Nb", 0.8549, 0.473, 0.8194], ["Nb", 0.7955, 0.836, 0.6933], ["N", 0.6721, 0.8729, 0.6707], ["Nb", 0.6291, 0.3029, 0.8771], ["O", 0.5181, 0.6804, 0.8574], ["O", 0.1312, 0.2282, 0.9008], ["O", 0.0344, 0.8136, 0.792], ["O", 0.9668, 0.0561, 0.8523], ["O", 0.8441, 0.6908, 0.96], ["O", 0.014, 0.6144, 0.8389], ["O", 0.9793, 0.9862, 0.961], ["Hf", 0.6869, 0.5076, 0.7043], ["O", 0.2132, 0.4569, 0.7854], ["O", 0.8225, 0.7178, 0.7323], ["N", 0.678, 0.1202, 0.7204], ["Nb", 0.1673, 0.5016, 0.69], ["Hf", 0.6264, 0.2222, 0.753], ["Nb", 0.6501, 0.6968, 0.7571], ["Hf", 0.1561, 0.0873, 0.8732], ["Hf", 0.1284, 0.2509, 0.8032], ["O", 0.9917, 0.4765, 0.6706], ["O", 0.5742, 0.502, 0.7465], ["Hf", 0.9362, 0.893, 0.8223], ["O", 0.9907, 0.9647, 0.9075], ["N", 0.514, 0.5053, 0.9514], ["Hf", 0.5689, 0.9298, 0.7026], ["O", 0.792, 0.0343, 0.9048], ["O", 0.6485, 0.1017, 0.7871], ["O", 0.9958, 0.2507, 0.7699], ["O", 0.5071, 0.6699, 0.7861], ["O", 0.3529, 0.0373, 0.8013], ["N", 0.6031, 0.4639, 0.8809], ["O", 0.3743, 0.8562, 0.7215], ["Nb", 0.0651, 0.4286, 0.7566], ["O", 0.3443, 0.1992, 0.9012], ["O", 0.1942, 0.2105, 0.7214], ["Nb", 0.5593, 0.0397, 0.8227], ["Hf", 0.4234, 0.249, 0.8079], ["O", 0.1534, 0.2957, 0.957], ["Hf", 0.0917, 0.7502, 0.8754], ["Nb", 0.0074, 0.8425, 0.935], ["O", 0.4805, 0.4466, 0.8239], ["Hf", 0.6821, 0.865, 0.8786], ["O", 0.1713, 0.8799, 0.9595], ["O", 0.6927, 0.3637, 0.6723], ["O", 0.7733, 0.7842, 0.851], ["O", 0.5063, 0.0367, 0.9578], ["O", 0.0363, 0.0486, 0.7902], ["O", 0.4772, 0.0012, 0.6715], ["Hf", 0.8089, 0.2934, 0.6948], ["O", 0.3114, 0.1467, 0.6703], ["O", 0.64, 0.8185, 0.9616], ["N", 0.7593, 0.3937, 0.9117], ["O", 0.3166, 0.2875, 0.7767], ["Hf", 0.7013, 0.1976, 0.9368], ["N", 0.9309, 0.2972, 0.9077], ["O", 0.2458, 0.2058, 0.836], ["Hf", 0.3119, 0.3384, 0.9275], ["O", 0.5066, 0.1687, 0.8453], ["O", 0.7582, 0.3963, 0.7291], ["O", 0.4308, 0.8492, 0.8141]]}, "structure_after_r2scan": {"lattice_angstrom": [[9.567, 5.524, 0.0], [-9.567, 5.524, 0.0], [0.0, 0.0, 44.589]], "sites_fractional": [["Ga", 0.0001, 0.4995, 0.6292], ["Ga", 0.167, 0.8336, 0.6305], ["Ga", 0.9981, 0.9983, 0.6285], ["Ga", 0.1664, 0.3335, 0.6292], ["Ga", 0.3332, 0.6695, 0.6285], ["Ga", 0.3301, 0.164, 0.6302], ["Ga", 0.4999, 0.5011, 0.6239], ["Ga", 0.6667, 0.8387, 0.6293], ["Ga", 0.4975, 0.0009, 0.6299], ["Ga", 0.6708, 0.3377, 0.6308], ["Ga", 0.8301, 0.6678, 0.632], ["Ga", 0.8391, 0.1658, 0.6281], ["N", 0.1654, 0.6668, 0.6148], ["N", 0.3333, 0.0006, 0.6143], ["N", 0.166, 0.1665, 0.615], ["N", 0.3339, 0.5014, 0.6144], ["N", 0.4989, 0.8354, 0.6148], ["N", 0.5011, 0.3333, 0.6162], ["N", 0.6652, 0.6694, 0.6148], ["N", 0.834, 0.9998, 0.6133], ["N", 0.6686, 0.1688, 0.6165], ["N", 0.8344, 0.5042, 0.6157], ["N", 0.9981, 0.8309, 0.6158], ["N", 0.0016, 0.335, 0.6136], ["Ga", 0.166, 0.667, 0.5713], ["Ga", 0.3331, 0.9995, 0.5713], ["Ga", 0.1664, 0.1664, 0.5713], ["Ga", 0.3322, 0.5001, 0.5704], ["Ga", 0.5, 0.834, 0.5712], ["Ga", 0.5001, 0.3317, 0.5711], ["Ga", 0.6682, 0.6685, 0.5708], ["Ga", 0.8338, 0.0002, 0.5705], ["Ga", 0.6668, 0.1667, 0.5719], ["Ga", 0.834, 0.5012, 0.5718], ["Ga", 0.9999, 0.8327, 0.5718], ["Ga", 0.0002, 0.3338, 0.5707], ["N", 0.0, 0.5, 0.5566], ["N", 0.1667, 0.8333, 0.5566], ["N", 0.0, 0.0, 0.5566], ["N", 0.1667, 0.3333, 0.5566], ["N", 0.3333, 0.6667, 0.5566], ["N", 0.3333, 0.1667, 0.5566], ["N", 0.5, 0.5, 0.5566], ["N", 0.6667, 0.8333, 0.5566], ["N", 0.5, 0.0, 0.5566], ["N", 0.6667, 0.3333, 0.5566], ["N", 0.8333, 0.6667, 0.5566], ["N", 0.8333, 0.1667, 0.5566], ["Ga", 0.0, 0.5, 0.5128], ["Ga", 0.1667, 0.8333, 0.5128], ["Ga", 0.0, 0.0, 0.5128], ["Ga", 0.1667, 0.3333, 0.5128], ["Ga", 0.3333, 0.6667, 0.5128], ["Ga", 0.3333, 0.1667, 0.5128], ["Ga", 0.5, 0.5, 0.5128], ["Ga", 0.6667, 0.8333, 0.5128], ["Ga", 0.5, 0.0, 0.5128], ["Ga", 0.6667, 0.3333, 0.5128], ["Ga", 0.8333, 0.6667, 0.5128], ["Ga", 0.8333, 0.1667, 0.5128], ["N", 0.1667, 0.6667, 0.4984], ["N", 0.3333, 1.0, 0.4984], ["N", 0.1667, 0.1667, 0.4984], ["N", 0.3333, 0.5, 0.4984], ["N", 0.5, 0.8333, 0.4984], ["N", 0.5, 0.3333, 0.4984], ["N", 0.6667, 0.6667, 0.4984], ["N", 0.8333, 1.0, 0.4984], ["N", 0.6667, 0.1667, 0.4984], ["N", 0.8333, 0.5, 0.4984], ["N", 0.0, 0.8333, 0.4984], ["N", 1.0, 0.3333, 0.4984], ["Ga", 0.1667, 0.6667, 0.4545], ["Ga", 0.3333, 1.0, 0.4545], ["Ga", 0.1667, 0.1667, 0.4545], ["Ga", 0.3333, 0.5, 0.4545], ["Ga", 0.5, 0.8333, 0.4545], ["Ga", 0.5, 0.3333, 0.4545], ["Ga", 0.6667, 0.6667, 0.4545], ["Ga", 0.8333, 1.0, 0.4545], ["Ga", 0.6667, 0.1667, 0.4545], ["Ga", 0.8333, 0.5, 0.4545], ["Ga", 0.0, 0.8333, 0.4545], ["Ga", 1.0, 0.3333, 0.4545], ["N", 0.0, 0.5, 0.4402], ["N", 0.1667, 0.8333, 0.4402], ["N", 0.0, 0.0, 0.4402], ["N", 0.1667, 0.3333, 0.4402], ["N", 0.3333, 0.6667, 0.4402], ["N", 0.3333, 0.1667, 0.4402], ["N", 0.5, 0.5, 0.4402], ["N", 0.6667, 0.8333, 0.4402], ["N", 0.5, 0.0, 0.4402], ["N", 0.6667, 0.3333, 0.4402], ["N", 0.8333, 0.6667, 0.4402], ["N", 0.8333, 0.1667, 0.4402], ["Ga", 0.0, 0.5, 0.3963], ["Ga", 0.1667, 0.8333, 0.3963], ["Ga", 0.0, 0.0, 0.3963], ["Ga", 0.1667, 0.3333, 0.3963], ["Ga", 0.3333, 0.6667, 0.3963], ["Ga", 0.3333, 0.1667, 0.3963], ["Ga", 0.5, 0.5, 0.3963], ["Ga", 0.6667, 0.8333, 0.3963], ["Ga", 0.5, 0.0, 0.3963], ["Ga", 0.6667, 0.3333, 0.3963], ["Ga", 0.8333, 0.6667, 0.3963], ["Ga", 0.8333, 0.1667, 0.3963], ["N", 0.1667, 0.6667, 0.3819], ["N", 0.3333, 1.0, 0.3819], ["N", 0.1667, 0.1667, 0.3819], ["N", 0.3333, 0.5, 0.3819], ["N", 0.5, 0.8333, 0.3819], ["N", 0.5, 0.3333, 0.3819], ["N", 0.6667, 0.6667, 0.3819], ["N", 0.8333, 1.0, 0.3819], ["N", 0.6667, 0.1667, 0.3819], ["N", 0.8333, 0.5, 0.3819], ["N", 0.0, 0.8333, 0.3819], ["N", 1.0, 0.3333, 0.3819], ["H", 0.3333, 1.0, 0.359], ["H", 0.1667, 0.1667, 0.359], ["H", 0.3333, 0.5, 0.359], ["H", 0.5, 0.8333, 0.359], ["H", 0.6667, 0.6667, 0.359], ["H", 0.6667, 0.1667, 0.359], ["H", 0.8333, 0.5, 0.359], ["H", 0.0, 0.8333, 0.359], ["H", 1.0, 0.3333, 0.359], ["Ga", 0.9999, 0.4973, 0.9997], ["Ga", 0.1663, 0.8359, 0.9991], ["Ga", 0.0003, 0.9986, 0.0019], ["Ga", 0.1658, 0.3297, 0.9984], ["Ga", 0.3348, 0.6647, 0.9997], ["Ga", 0.3323, 0.1673, 0.0003], ["Ga", 0.501, 0.4959, 0.9967], ["Ga", 0.6663, 0.8322, 0.0015], ["Ga", 0.4991, 0.0014, 0.0003], ["Ga", 0.6658, 0.3337, 0.0003], ["Ga", 0.8322, 0.6675, 0.0019], ["Ga", 0.8357, 0.1658, 0.0029], ["N", 0.1673, 0.6678, 0.0126], ["N", 0.3325, 0.0004, 0.0142], ["N", 0.1667, 0.1659, 0.0149], ["N", 0.3336, 0.4958, 0.0132], ["N", 0.499, 0.8352, 0.0144], ["N", 0.4995, 0.3326, 0.0142], ["N", 0.6633, 0.6626, 0.0147], ["N", 0.8328, 0.9976, 0.0156], ["N", 0.6674, 0.167, 0.0146], ["N", 0.8347, 0.5, 0.0141], ["N", 0.0005, 0.8318, 0.0152], ["N", 0.0033, 0.3338, 0.0146], ["Ga", 0.167, 0.6672, 0.0574], ["Ga", 0.3331, 0.0002, 0.058], ["Ga", 0.1671, 0.1673, 0.0583], ["Ga", 0.3337, 0.4988, 0.0572], ["Ga", 0.4996, 0.8337, 0.0581], ["Ga", 0.4998, 0.334, 0.0579], ["Ga", 0.6653, 0.6652, 0.0582], ["Ga", 0.8331, 0.9993, 0.0589], ["Ga", 0.6663, 0.1668, 0.0584], ["Ga", 0.8337, 0.4999, 0.0581], ["Ga", 0.0004, 0.8331, 0.0586], ["Ga", 0.0017, 0.334, 0.0583], ["N", 0.0, 0.5, 0.0726], ["N", 0.1667, 0.8333, 0.0726], ["N", 0.0, 0.0, 0.0726], ["N", 0.1667, 0.3333, 0.0726], ["N", 0.3333, 0.6667, 0.0726], ["N", 0.3333, 0.1667, 0.0726], ["N", 0.5, 0.5, 0.0726], ["N", 0.6667, 0.8333, 0.0726], ["N", 0.5, 0.0, 0.0726], ["N", 0.6667, 0.3333, 0.0726], ["N", 0.8333, 0.6667, 0.0726], ["N", 0.8333, 0.1667, 0.0726], ["Ga", 0.0, 0.5, 0.1165], ["Ga", 0.1667, 0.8333, 0.1165], ["Ga", 0.0, 0.0, 0.1165], ["Ga", 0.1667, 0.3333, 0.1165], ["Ga", 0.3333, 0.6667, 0.1165], ["Ga", 0.3333, 0.1667, 0.1165], ["Ga", 0.5, 0.5, 0.1165], ["Ga", 0.6667, 0.8333, 0.1165], ["Ga", 0.5, 0.0, 0.1165], ["Ga", 0.6667, 0.3333, 0.1165], ["Ga", 0.8333, 0.6667, 0.1165], ["Ga", 0.8333, 0.1667, 0.1165], ["N", 0.1667, 0.6667, 0.1309], ["N", 0.3333, 1.0, 0.1309], ["N", 0.1667, 0.1667, 0.1309], ["N", 0.3333, 0.5, 0.1309], ["N", 0.5, 0.8333, 0.1309], ["N", 0.5, 0.3333, 0.1309], ["N", 0.6667, 0.6667, 0.1309], ["N", 0.8333, 1.0, 0.1309], ["N", 0.6667, 0.1667, 0.1309], ["N", 0.8333, 0.5, 0.1309], ["N", 0.0, 0.8333, 0.1309], ["N", 1.0, 0.3333, 0.1309], ["Ga", 0.1667, 0.6667, 0.1747], ["Ga", 0.3333, 1.0, 0.1747], ["Ga", 0.1667, 0.1667, 0.1747], ["Ga", 0.3333, 0.5, 0.1747], ["Ga", 0.5, 0.8333, 0.1747], ["Ga", 0.5, 0.3333, 0.1747], ["Ga", 0.6667, 0.6667, 0.1747], ["Ga", 0.8333, 1.0, 0.1747], ["Ga", 0.6667, 0.1667, 0.1747], ["Ga", 0.8333, 0.5, 0.1747], ["Ga", 0.0, 0.8333, 0.1747], ["Ga", 1.0, 0.3333, 0.1747], ["N", 0.0, 0.5, 0.1891], ["N", 0.1667, 0.8333, 0.1891], ["N", 0.0, 0.0, 0.1891], ["N", 0.1667, 0.3333, 0.1891], ["N", 0.3333, 0.6667, 0.1891], ["N", 0.3333, 0.1667, 0.1891], ["N", 0.5, 0.5, 0.1891], ["N", 0.6667, 0.8333, 0.1891], ["N", 0.5, 0.0, 0.1891], ["N", 0.6667, 0.3333, 0.1891], ["N", 0.8333, 0.6667, 0.1891], ["N", 0.8333, 0.1667, 0.1891], ["Ga", 0.0, 0.5, 0.233], ["Ga", 0.1667, 0.8333, 0.233], ["Ga", 0.0, 0.0, 0.233], ["Ga", 0.1667, 0.3333, 0.233], ["Ga", 0.3333, 0.6667, 0.233], ["Ga", 0.3333, 0.1667, 0.233], ["Ga", 0.5, 0.5, 0.233], ["Ga", 0.6667, 0.8333, 0.233], ["Ga", 0.5, 0.0, 0.233], ["Ga", 0.6667, 0.3333, 0.233], ["Ga", 0.8333, 0.6667, 0.233], ["Ga", 0.8333, 0.1667, 0.233], ["N", 0.1667, 0.6667, 0.2473], ["N", 0.3333, 1.0, 0.2473], ["N", 0.1667, 0.1667, 0.2473], ["N", 0.3333, 0.5, 0.2473], ["N", 0.5, 0.8333, 0.2473], ["N", 0.5, 0.3333, 0.2473], ["N", 0.6667, 0.6667, 0.2473], ["N", 0.8333, 1.0, 0.2473], ["N", 0.6667, 0.1667, 0.2473], ["N", 0.8333, 0.5, 0.2473], ["N", 0.0, 0.8333, 0.2473], ["N", 1.0, 0.3333, 0.2473], ["H", 0.3333, 1.0, 0.2702], ["H", 0.1667, 0.1667, 0.2702], ["H", 0.3333, 0.5, 0.2702], ["H", 0.5, 0.8333, 0.2702], ["H", 0.6667, 0.6667, 0.2702], ["H", 0.6667, 0.1667, 0.2702], ["H", 0.8333, 0.5, 0.2702], ["H", 0.0, 0.8333, 0.2702], ["H", 1.0, 0.3333, 0.2702], ["O", 0.8354, 0.1578, 0.9614], ["Hf", 0.995, 0.8901, 0.7551], ["Nb", 0.208, 0.7561, 0.7411], ["O", 0.5142, 0.7961, 0.9048], ["Nb", 0.3962, 0.3099, 0.7315], ["O", 0.3174, 0.6507, 0.6696], ["Hf", 0.9623, 0.1187, 0.9314], ["N", 0.4544, 0.1793, 0.7332], ["O", 0.8693, 0.1735, 0.6691], ["O", 0.1586, 0.6126, 0.8988], ["N", 0.7049, 0.0069, 0.8489], ["O", 0.1842, 0.8437, 0.6709], ["O", 0.6715, 0.3354, 0.959], ["Hf", 0.3193, 0.9985, 0.695], ["Nb", 0.9874, 0.4628, 0.9173], ["O", 0.288, 0.8016, 0.8598], ["N", 0.7923, 0.6709, 0.6736], ["N", 0.9334, 0.6542, 0.9099], ["Hf", 0.7129, 0.5184, 0.9269], ["N", 0.2268, 0.7004, 0.7817], ["O", 0.0364, 0.2888, 0.8301], ["Nb", 0.3493, 0.6445, 0.8023], ["N", 0.6433, 0.794, 0.7265], ["Hf", 0.3468, 0.0444, 0.9305], ["N", 0.786, 0.3064, 0.8479], ["N", 0.1725, 0.3449, 0.6713], ["O", 0.6384, 0.322, 0.793], ["O", 0.9781, 0.9923, 0.6701], ["O", 0.8086, 0.8068, 0.7844], ["Nb", 0.5137, 0.6671, 0.9379], ["O", 0.7683, 0.5686, 0.824], ["O", 0.3621, 0.6563, 0.9595], ["Hf", 0.2303, 0.8553, 0.8142], ["O", 0.2512, 0.5055, 0.7299], ["N", 0.1119, 0.8969, 0.8464], ["O", 0.9995, 0.323, 0.7168], ["O", 0.4966, 0.4195, 0.696], ["O", 0.9341, 0.988, 0.7247], ["O", 0.2829, 0.5634, 0.8391], ["Hf", 0.3477, 0.6579, 0.8785], ["O", 0.6694, 0.6752, 0.9095], ["N", 0.163, 0.8951, 0.7332], ["Hf", 0.0356, 0.1655, 0.6975], ["O", 0.3319, 0.1759, 0.9582], ["O", 0.5352, 0.1119, 0.9049], ["O", 0.9435, 0.4446, 0.7838], ["O", 0.1663, 0.9255, 0.9046], ["O", 0.0012, 0.4793, 0.9585], ["O", 0.0729, 0.5804, 0.7266], ["Hf", 0.9005, 0.1939, 0.8608], ["O", 0.3525, 0.5082, 0.9067], ["Nb", 0.6272, 0.5725, 0.8518], ["Nb", 0.8525, 0.4579, 0.8191], ["Nb", 0.8039, 0.8323, 0.6938], ["N", 0.6808, 0.8692, 0.6707], ["Nb", 0.6319, 0.2788, 0.8774], ["O", 0.539, 0.6843, 0.8584], ["O", 0.1313, 0.1828, 0.9051], ["O", 0.0449, 0.8043, 0.792], ["O", 0.981, 0.0482, 0.8541], ["O", 0.8387, 0.6788, 0.9601], ["O", 0.0079, 0.5941, 0.8419], ["O", 0.99, 0.9876, 0.9609], ["Hf", 0.6984, 0.5054, 0.705], ["O", 0.2272, 0.4556, 0.7863], ["O", 0.8299, 0.7099, 0.7321], ["N", 0.6907, 0.1168, 0.7202], ["Nb", 0.1765, 0.499, 0.6904], ["Hf", 0.6392, 0.2152, 0.7532], ["Nb", 0.6575, 0.6908, 0.7577], ["Hf", 0.1724, 0.0836, 0.8709], ["Hf", 0.1443, 0.2439, 0.8009], ["O", 0.0017, 0.4766, 0.6705], ["O", 0.5842, 0.4966, 0.7468], ["Hf", 0.944, 0.8821, 0.8226], ["O", 0.9111, 0.9161, 0.9095], ["N", 0.5098, 0.4892, 0.9527], ["Hf", 0.5783, 0.9244, 0.7031], ["O", 0.7783, 0.0555, 0.9072], ["O", 0.6635, 0.0951, 0.787], ["O", 0.018, 0.2471, 0.7671], ["O", 0.5127, 0.6642, 0.7853], ["O", 0.3587, 0.0382, 0.7985], ["N", 0.6141, 0.4418, 0.8831], ["O", 0.3823, 0.8509, 0.7214], ["Nb", 0.0806, 0.4298, 0.7575], ["O", 0.3582, 0.1957, 0.9007], ["O", 0.2079, 0.209, 0.7207], ["Nb", 0.5853, 0.0352, 0.8239], ["Hf", 0.4404, 0.248, 0.8082], ["O", 0.1543, 0.2942, 0.9572], ["Hf", 0.0936, 0.738, 0.8752], ["Nb", 0.9864, 0.8238, 0.9335], ["O", 0.4975, 0.4437, 0.8268], ["Hf", 0.7114, 0.8617, 0.8839], ["O", 0.1652, 0.8699, 0.9577], ["O", 0.7035, 0.3626, 0.6721], ["O", 0.7912, 0.7754, 0.8534], ["O", 0.4993, 0.0339, 0.9588], ["O", 0.0442, 0.0392, 0.7902], ["O", 0.4855, 0.995, 0.6715], ["Hf", 0.8206, 0.2934, 0.6949], ["O", 0.3225, 0.1428, 0.6703], ["O", 0.6517, 0.8114, 0.9608], ["N", 0.7725, 0.3574, 0.9097], ["O", 0.335, 0.2874, 0.7765], ["Hf", 0.6879, 0.1727, 0.937], ["N", 0.9864, 0.3074, 0.9027], ["O", 0.2616, 0.2035, 0.8348], ["Hf", 0.3124, 0.3279, 0.9283], ["O", 0.5101, 0.1499, 0.8447], ["O", 0.7683, 0.3909, 0.7293], ["O", 0.4423, 0.848, 0.8153]]}, "definitions": "The barrier for holes is the channel's valence edge less the insulator's, and that for electrons is the insulator's conduction edge less the channel's. By our own rule, the glass's valence edge passes over one filled level for every 20 anions, which in oxides usually puts it 0.2 to 0.7 eV under the highest, and with nitrogen can put it further. Its conduction edge passes over up to as many empty levels that are spread over fewer than ten atoms.", "run_times": ["r²SCAN and HSE06 on the channel's crystal (4 atoms): 11 s on 16 vCPUs (Intel Xeon).", "melt, quench and vibrations of the glass with PET-MAD, 6 runs (105 atoms): 1,153 to 2,369 s each on 4 vCPUs (AMD EPYC, Intel Xeon).", "r²SCAN relaxation of the glass in the DFT code, 6 runs (105 atoms): 283 to 1,343 s each on 16 vCPUs (AMD EPYC, Intel Xeon).", "levels of the glass in the DFT code, once with HSE06 and twice with dielectric-dependent PBE0, 6 runs (105 atoms): 607 to 931 s each on 16 vCPUs (Intel Xeon).", "melt and quench of the insulator on the channel with PET-MAD, 10 runs (281 atoms): 701 to 1,917 s each on 16 vCPUs (AMD EPYC, Intel Xeon).", "r²SCAN relaxation of the stack in the DFT code, 10 runs (371 atoms): 555 to 1,282 s each on 16 vCPUs (AMD EPYC, Intel Xeon)."]}